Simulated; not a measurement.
{"formula": "YRuO3", "space_group": "Pnma", "property": "vacancy", "of": {"defect": "Ru vacancy", "charge": 0}, "method": {"name": "r²SCAN supercell, relaxed in a fixed cell", "program": "dft", "known_error": "In 25 pure metals the vacancy's energy was 0.3 eV from the measured one on average and up to 1.1 eV off, and five vacancies other than O's in compounds with a gap were 0.2 to 1.1 eV too low; no alloy or metallic compound was checked, and of magnetic compounds only two oxides, whose O vacancies were 0.3 and 0.9 eV too high."}, "notes": ["Those differ slightly, which adds to the error of any difference between the runs, and can by itself fail a check.", "It is in an antiferromagnetic supercell of 80 atoms that repeats every 10.3 Å.", "Only the neutral defect was calculated, though in a crystal with a gap a charged one may cost less.", "The remaining notes are on the crystal's structure and ground state.", "r²SCAN can choose the wrong magnetic order, or give one to a crystal that really has none."], "caution": "Some of these results are doubtful; see the notes after them.", "values": {"formation_energy_with_its_atom_put_in_its_element_eV": 0.19, "the_same_with_no_atom_moved_eV": 2.6, "element_as": "hcp Ru (space group P6_3/mmc)", "change_of_net_moment_muB": null}, "structure": {"cell": {"a": 5.897, "b": 7.504, "c": 5.167}, "sites": [["Y", "4c", 0.081, 0.25, 0.4677], ["Ru", "4a", 0, 0, 0], ["O", "4c", 0.4403, 0.25, 0.6303], ["O", "8d", 0.1877, 0.5583, 0.6774]], "relaxed_in": "r²SCAN", "starting_structure": "a calculated one from the Materials Cloud three-dimensional crystals database, as copied in the data set Massive Atomic Diversity"}, "ground_state": {"method": "r²SCAN", "program": "dft", "energy_above_hull_meV_per_atom": 76, "magnetic_order": "antiferromagnetic"}, "notes_on_the_results": {"notes": ["Relaxing moves the nearest atoms: 6 O by 0.02 to 0.18 Å outwards.", "It has a net moment of 0.89 μB. This cell's electrons don't divide between the spins in whole numbers, as a lone defect's would, so its moment is unsure. The crystal's gap in r²SCAN is 0.31 eV, and the vacancy leaves 3.0 empty states in it, about 0.1 eV above the valence band.", "Many real oxides, nitrides and halides trap a hole on one or two anions beside a cation's vacancy, and a functional without exact exchange tends to spread it. So such a vacancy's empty levels may lie much deeper in the gap, and nothing here shows that it is a shallow acceptor.", "A learned potential (PET-OMat) gave DFT its first guess, and found no other low minimum by pushing the atoms around this vacancy. Six further starting structures for DFT had a new bond or two between the vacancy's anions. Those gave no clearly lower form. Also relaxed: the same site from a starting structure with bonded anions, 0.05 eV higher (its largest move is Y's 0.26 Å); the same site from a starting structure with bonded anions, 0.16 eV higher (its largest move is Y's 0.22 Å).", "The crystal lies above a mixture that has elemental Ru, so Ru's chemical potential in it may be above the element's, which would raise the energy by as much.", "The remaining notes are on the crystal's structure and ground state.", "Without a U, the gap in r²SCAN of a compound with moments on an open d shell can be several times too narrow.", "The ground state leaves out spin–orbit coupling, which is strong on Ru, and can change or remove the moments, and with them the order and any gap."]}, "run_times": {"this_property": ["The learned potential PET-OMat, relaxations of a supercell with a vacancy (79 atoms, 1 defect position): 58 s on 16 vCPUs (AMD EPYC).", "r²SCAN relaxation in a fixed cell, 4 runs (16 k-points, spin-polarised): from 90 s (80 atoms, 5 steps) to 9.1 min (79 atoms, 18 steps) on 16 vCPUs (AMD EPYC), summing to 19 min.", "r²SCAN single point, 12 runs (spin-polarised): from 12 s (20 atoms, 64 k-points) to 5.6 min (79 atoms, 48 k-points) on 16 vCPUs, summing to 20 min.", "r²SCAN relaxation in a fixed cell, with its SCF unconverged, 3 runs (79 atoms, 16 k-points, spin-polarised): from 12 min to 38 min (4 steps) on 16 vCPUs (AMD EPYC), summing to 66 min.", "r²SCAN relaxation in a fixed cell, 3 runs (79 atoms, 16 k-points, spin-polarised): from 1.9 h (18 steps) to 2.0 h (15 steps) on 32 vCPUs (AMD EPYC), summing to 5.8 h.", "r²SCAN relaxation in a fixed cell (79 atoms, 16 k-points, spin-polarised, 10 steps): 45 min on 16 vCPUs (AMD EPYC).", "Together these used 227 vCPU-hours.", "Its runs, timed or not, include those on the perfect crystal, but not any shared ones behind its element's energy."]}}